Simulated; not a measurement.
{"material": "amorphous SiO₂/largely crystalline HfO₂ with an oxide layer of 75% Ge and 25% Pa", "family": "dipole layers between amorphous silica and largely crystalline hafnia", "design": {"dopant": "Pa", "codopant": "Ge", "share": 75}, "added_cations_1e14_per_cm2": {"Ge": 5.44, "Pa": 1.81}, "method": "Learned potentials made this structure. NEP89 quenched the two films, and PET-MAD relaxed them, and then, with every mass set to 25 u, melted the middle of the stack at 5000 K, held it at 3200 K for 4.5 ps, cooled it to 1400 K in 9 ps and then to 100 K, and relaxed it. r²SCAN at 500 eV (PAW, Γ point, dipole correction) then relaxed it for up to 12 steps, towards 0.12 eV/Å. Atoms tagged 0 stayed where the potentials put them, and those tagged 2 moved as one body. The undoped stacks' and crystalline oxides' values were calculated beforehand in the DFT code, with the same PAW files. A threshold shift is the vacuum step of a blank, which is the same stack with a layer of HfO₂, less this stack's.", "check_against_measurements": "This method missed its check: for six elements, differences between mean shifts were 0.32 V off, where 0.25 was allowed and predicting no change gives 0.44. That supports a large change's direction, and not its size. The other quantities are unchecked. No measured shift was compared for Ge. No measured shift was compared for Pa.", "limits": "There is no silicon channel, gate metal or fixed charge, and the layer was put at the interface by hand. The potentials have no explicit long-range electrostatics. PET-MAD's energies favour large dipoles more than r²SCAN's do, so it probably exaggerates differences between layers. The slab's free faces can set its gap. The melt's height is fixed by an assumed volume for each oxide, which the added thickness mostly repeats.", "note": "This is one small glass. Its step scatters from glass to glass by 0.6 to 1.2 V, depending on the layer, so only the mean of many is a prediction. A state's shares are as the DFT code divides it among the atoms, and another division would give other shares.", "zero_of_the_shifts": "The blank only adds HfO₂ to HfO₂, which should shift nothing, yet its vacuum step lies 0.26 ± 0.05 V from that of the stack with no layer, for an unknown cause. So the zero of these shifts is unsure by about that much, and those from the blank were mostly more negative than the measured ones. This layer's mean shift is negative from the blank and positive from the stack with no layer, so the calculation doesn't show which way it moves a threshold.", "threshold_shift_of_all_cells_V": {"mean": -0.126, "standard_error": 0.066, "cells": 125, "mean_from_the_stack_with_no_layer": 0.135}, "r2SCAN": {"vacuum_step_hafnia_less_silica_eV": -0.586, "slab_gap_eV": 2.209, "highest_filled_state_shares": {"O": 0.96, "Si": 0.0, "Hf": 0.04, "Pa": 0.0, "Ge": 0.0}, "lowest_empty_state_shares": {"O": 0.11, "Si": 0.0, "Hf": 0.02, "Pa": 0.87, "Ge": 0.0}, "threshold_shift_V": -0.908, "largest_force_left_eV_per_angstrom": 0.092, "dopants": {"Ge": {"effective_coordination_number": 4.12, "oxygen_bond_angstrom": 1.764, "share_of_its_oxygens_on_Si": 0.29, "share_of_its_oxygens_on_Hf": 0.57}, "Pa": {"effective_coordination_number": 5.13, "oxygen_bond_angstrom": 2.173, "share_of_its_oxygens_on_Si": 0.33, "share_of_its_oxygens_on_Hf": 0.75}}, "Si_O_Si_bridges": 41, "oxygens_on_one_Si": 15, "O_O_bonds": 0}, "HSE06_on_that_structure": {"vacuum_step_hafnia_less_silica_eV": -0.659, "slab_gap_eV": 3.671}, "structure_from_the_learned_potentials": {"cell_angstrom": [10.5, 10.5, 29.0], "elements": "O Si Si O O Si Si O O Si O O Si O O O O O Si O O O O O O O O O Si O O Si O O O Si Si O O O Si O O O Si O O Si O O Si Si Si O Si O O O O Si O O Si Si Si O Si Si O O O O Hf Hf O Hf Hf O O O Hf Hf O O O O O O O O O O Hf O O O Hf Hf Hf O O O O O O Hf O Hf O O O O O O O O O Hf Hf Hf O O O Hf O O O Hf O O Hf Hf Hf O O Hf O O Hf O O Hf O Hf Pa O Pa Ge Ge O O O O O O O Ge O O O O Ge Ge O O O O O Ge", "tags": "1000101111101001001100001010101011101111000010000101110001101010001001101211121122121222121222211212211122211212112222212111111212112122221111221111111111111111111111111", "positions_angstrom": [[10.315, 0.132, 9.812], [2.773, 7.508, 5.956], [5.548, 6.995, 6.76], [3.584, 1.217, 7.701], [4.686, 10.09, 9.552], [3.217, 6.475, 8.466], [9.738, 5.637, 10.447], [4.75, 2.769, 12.285], [3.131, 10.255, 16.138], [3.17, 0.37, 17.711], [8.303, 2.371, 9.302], [2.497, 7.604, 7.555], [2.72, 0.825, 14.943], [8.548, 8.969, 5.798], [0.393, 4.509, 6.534], [10.474, 1.806, 12.022], [6.854, 7.806, 7.272], [10.115, 5.268, 8.897], [4.134, 1.103, 9.238], [6.446, 8.361, 10.802], [9.142, 8.653, 8.368], [6.147, 5.694, 5.998], [2.276, 0.732, 5.568], [8.913, 0.657, 7.335], [2.188, 3.456, 12.195], [10.33, 0.14, 5.191], [8.547, 0.102, 11.819], [8.212, 4.478, 7.242], [10.11, 0.378, 11.399], [4.796, 1.503, 5.418], [8.528, 6.674, 10.73], [2.027, 4.667, 6.488], [2.919, 6.725, 10.005], [0.243, 9.666, 12.281], [5.431, 2.065, 9.537], [0.05, 9.358, 8.788], [5.42, 3.689, 9.432], [1.57, 0.601, 18.259], [7.527, 2.505, 11.9], [2.464, 10.463, 13.606], [6.69, 4.342, 6.699], [7.545, 0.778, 5.074], [4.416, 7.71, 5.804], [2.776, 3.269, 6.078], [7.306, 0.959, 12.333], [5.593, 3.934, 7.841], [2.401, 5.958, 5.52], [9.656, 5.201, 7.35], [9.346, 6.672, 6.739], [7.019, 1.136, 13.927], [8.824, 0.057, 5.803], [3.458, 3.0, 11.305], [1.636, 7.342, 10.759], [0.866, 8.312, 9.719], [1.202, 10.078, 5.896], [2.55, 5.073, 7.976], [4.798, 6.534, 8.12], [0.582, 6.159, 11.187], [3.091, 1.668, 10.373], [6.364, 1.635, 5.831], [6.742, 4.284, 10.169], [6.475, 1.238, 7.414], [7.98, 3.326, 10.583], [3.366, 1.736, 6.185], [7.773, 1.135, 8.397], [0.888, 9.844, 7.486], [6.117, 9.866, 10.323], [8.456, 7.984, 7.064], [6.737, 3.186, 5.586], [2.306, 8.008, 12.049], [7.32, 10.44, 9.4], [1.851, 8.677, 5.302], [4.656, 5.142, 19.697], [4.618, 2.161, 23.5], [0.354, 8.298, 18.179], [8.585, 4.624, 16.019], [1.164, 9.436, 19.524], [2.867, 1.012, 23.924], [2.936, 9.862, 20.385], [7.748, 4.004, 17.756], [2.865, 10.078, 22.396], [6.37, 10.077, 22.395], [9.836, 5.906, 16.806], [4.618, 3.414, 21.918], [5.356, 8.49, 17.395], [6.37, 8.704, 23.865], [9.868, 8.703, 23.876], [8.129, 8.666, 21.913], [1.7, 4.491, 14.869], [2.866, 6.265, 23.925], [6.419, 9.783, 20.209], [4.618, 0.689, 22.109], [9.865, 4.823, 22.401], [8.117, 5.942, 22.105], [6.369, 1.012, 23.923], [9.614, 2.903, 15.866], [8.098, 10.317, 19.207], [4.617, 7.411, 23.497], [0.973, 4.028, 19.678], [1.11, 8.665, 21.913], [8.12, 3.416, 21.916], [1.093, 5.902, 19.147], [7.954, 8.609, 18.219], [3.954, 1.824, 14.747], [1.117, 0.693, 22.107], [2.864, 4.825, 22.403], [4.616, 5.939, 22.11], [0.101, 1.877, 17.231], [6.491, 4.646, 20.246], [6.369, 3.453, 23.871], [2.894, 4.465, 20.284], [8.12, 0.692, 22.104], [4.54, 6.206, 16.22], [7.226, 6.621, 16.004], [1.117, 3.414, 21.921], [2.864, 8.705, 23.864], [6.368, 6.264, 23.923], [8.12, 2.159, 23.498], [6.368, 4.826, 22.4], [3.562, 7.932, 16.51], [4.619, 8.664, 21.913], [8.858, 0.604, 17.264], [6.908, 4.194, 14.795], [5.535, 2.706, 14.048], [6.365, 6.514, 12.884], [7.123, 1.72, 19.237], [9.682, 4.692, 20.311], [8.119, 7.411, 23.496], [9.865, 10.155, 20.133], [9.863, 3.451, 23.874], [8.162, 3.536, 19.647], [5.594, 2.134, 17.903], [1.114, 7.412, 23.497], [4.777, 4.057, 17.992], [9.864, 6.26, 23.925], [9.868, 10.073, 22.398], [9.868, 1.008, 23.926], [1.115, 5.94, 22.109], [4.639, 8.989, 19.653], [4.418, 4.367, 14.56], [4.643, 0.374, 18.543], [5.819, 5.871, 14.673], [2.868, 3.454, 23.876], [1.117, 2.158, 23.503], [0.467, 3.29, 13.543], [1.416, 1.692, 15.409], [3.05, 4.253, 16.323], [7.461, 7.441, 11.904], [9.745, 9.22, 13.689], [4.49, 7.023, 19.412], [4.049, 4.11, 10.193], [8.44, 8.18, 13.189], [9.59, 4.617, 13.99], [2.125, 6.507, 16.786], [2.975, 9.078, 18.178], [3.568, 1.987, 17.292], [7.874, 0.483, 15.661], [3.417, 8.033, 14.542], [6.013, 0.254, 11.695], [7.217, 9.362, 15.58], [6.523, 1.609, 16.255], [6.996, 8.17, 16.848], [2.125, 8.729, 13.599], [9.266, 4.193, 11.047], [9.354, 0.168, 14.635], [9.983, 2.528, 19.038], [0.604, 8.399, 14.483], [1.414, 3.564, 17.676], [0.6, 6.652, 17.686]]}, "structure_after_r2SCAN": {"cell_angstrom": [10.5, 10.5, 29.0], "elements": "O Si Si O O Si Si O O Si O O Si O O O O O Si O O O O O O O O O Si O O Si O O O Si Si O O O Si O O O Si O O Si O O Si Si Si O Si O O O O Si O O Si Si Si O Si Si O O O O Hf Hf O Hf Hf O O O Hf Hf O O O O O O O O O O Hf O O O Hf Hf Hf O O O O O O Hf O Hf O O O O O O O O O Hf Hf Hf O O O Hf O O O Hf O O Hf Hf Hf O O Hf O O Hf O O Hf O Hf Pa O Pa Ge Ge O O O O O O O Ge O O O O Ge Ge O O O O O Ge", "tags": "1000101111101001001100001010101011101111000010000101110001101010001001101211121122121222121222211212211122211212112222212111111212112122221111221111111111111111111111111", "positions_angstrom": [[10.36, 0.121, 9.81], [2.773, 7.508, 5.956], [5.548, 6.995, 6.76], [3.584, 1.217, 7.701], [4.683, 10.078, 9.521], [3.217, 6.475, 8.466], [9.716, 5.598, 10.442], [4.769, 2.819, 12.236], [3.04, 10.114, 15.983], [3.137, 0.285, 17.523], [8.325, 2.37, 9.273], [2.497, 7.604, 7.555], [2.721, 0.668, 14.744], [8.548, 8.969, 5.798], [0.393, 4.509, 6.534], [10.528, 1.646, 12.098], [6.854, 7.806, 7.272], [10.115, 5.268, 8.897], [4.142, 1.095, 9.228], [6.42, 8.314, 10.731], [9.142, 8.653, 8.368], [6.147, 5.694, 5.998], [2.276, 0.732, 5.568], [8.913, 0.657, 7.335], [2.173, 3.451, 12.128], [10.33, 0.14, 5.191], [8.563, 0.002, 11.735], [8.212, 4.478, 7.242], [10.144, 0.254, 11.408], [4.796, 1.503, 5.418], [8.465, 6.589, 10.682], [2.027, 4.667, 6.488], [2.9, 6.662, 9.997], [0.177, 9.437, 12.191], [5.442, 2.054, 9.532], [0.05, 9.358, 8.788], [5.426, 3.678, 9.426], [1.552, 0.528, 18.076], [7.536, 2.426, 11.842], [2.311, 10.274, 13.479], [6.69, 4.342, 6.699], [7.545, 0.778, 5.074], [4.416, 7.71, 5.804], [2.776, 3.269, 6.078], [7.355, 0.873, 12.254], [5.593, 3.934, 7.841], [2.401, 5.958, 5.52], [9.656, 5.201, 7.35], [9.346, 6.672, 6.739], [7.166, 1.061, 13.854], [8.824, 0.057, 5.803], [3.466, 3.004, 11.27], [1.611, 7.296, 10.716], [0.865, 8.271, 9.672], [1.202, 10.078, 5.896], [2.55, 5.073, 7.976], [4.798, 6.534, 8.12], [0.54, 6.15, 11.181], [3.105, 1.654, 10.364], [6.364, 1.635, 5.831], [6.751, 4.264, 10.167], [6.475, 1.238, 7.414], [7.987, 3.298, 10.563], [3.366, 1.736, 6.185], [7.773, 1.135, 8.397], [0.888, 9.844, 7.486], [6.107, 9.83, 10.289], [8.456, 7.984, 7.064], [6.737, 3.186, 5.586], [2.35, 7.918, 11.977], [7.314, 10.436, 9.388], [1.851, 8.677, 5.302], [4.648, 5.042, 19.602], [4.622, 2.006, 23.308], [0.326, 8.191, 18.08], [8.599, 4.558, 15.805], [1.161, 9.351, 19.386], [2.871, 0.858, 23.733], [2.944, 9.778, 20.203], [7.781, 3.908, 17.555], [2.869, 9.924, 22.205], [6.375, 9.922, 22.204], [9.792, 5.867, 16.642], [4.622, 3.259, 21.727], [5.334, 8.337, 17.312], [6.374, 8.55, 23.674], [9.872, 8.549, 23.685], [8.133, 8.511, 21.722], [1.756, 4.385, 14.807], [2.87, 6.111, 23.734], [6.41, 9.648, 20.01], [4.622, 0.535, 21.918], [9.87, 4.669, 22.21], [8.122, 5.787, 21.914], [6.373, 0.858, 23.732], [9.65, 2.827, 15.64], [8.092, 10.22, 19.052], [4.622, 7.257, 23.305], [0.956, 3.864, 19.522], [1.114, 8.511, 21.722], [8.124, 3.261, 21.725], [1.098, 5.722, 18.945], [7.979, 8.545, 18.0], [4.089, 1.401, 14.422], [1.121, 0.538, 21.916], [2.869, 4.67, 22.212], [4.621, 5.784, 21.919], [0.082, 1.764, 17.044], [6.507, 4.543, 20.061], [6.374, 3.299, 23.68], [2.885, 4.305, 20.093], [8.124, 0.538, 21.913], [4.479, 6.065, 16.125], [7.162, 6.537, 15.828], [1.121, 3.26, 21.729], [2.868, 8.55, 23.673], [6.372, 6.109, 23.732], [8.124, 2.005, 23.307], [6.372, 4.671, 22.209], [3.533, 7.832, 16.412], [4.623, 8.51, 21.722], [8.813, 0.535, 17.101], [6.939, 4.124, 14.602], [5.574, 2.532, 13.981], [6.248, 6.418, 12.785], [7.094, 1.614, 19.055], [9.678, 4.549, 20.119], [8.124, 7.257, 23.305], [9.86, 10.06, 19.963], [9.868, 3.297, 23.683], [8.15, 3.426, 19.446], [5.564, 2.027, 17.748], [1.118, 7.258, 23.306], [4.759, 3.942, 17.899], [9.869, 6.105, 23.734], [9.872, 9.919, 22.207], [9.872, 0.854, 23.734], [1.12, 5.786, 21.918], [4.626, 8.867, 19.476], [4.46, 4.064, 14.705], [4.599, 0.283, 18.36], [5.754, 5.721, 14.576], [2.872, 3.3, 23.684], [1.121, 2.004, 23.311], [0.482, 3.254, 13.507], [1.473, 1.64, 15.173], [3.034, 4.224, 16.34], [7.374, 7.343, 11.84], [9.732, 8.979, 13.629], [4.373, 6.896, 19.252], [4.044, 4.105, 10.15], [8.358, 8.028, 13.142], [9.623, 4.638, 13.876], [2.077, 6.442, 16.65], [2.939, 8.99, 18.027], [3.562, 1.893, 17.022], [7.848, 0.356, 15.519], [3.447, 7.891, 14.444], [6.02, 0.195, 11.683], [7.013, 9.318, 15.447], [6.492, 1.554, 16.096], [6.96, 8.084, 16.689], [2.107, 8.541, 13.542], [9.289, 4.135, 11.038], [9.378, -0.118, 14.626], [9.953, 2.375, 18.849], [0.588, 8.116, 14.375], [1.373, 3.394, 17.522], [0.554, 6.565, 17.553]]}, "run_times": ["melt and quench of 2 cells with the learned potential PET-MAD, 64 runs (169 atoms): 3,075 to 6,263 s each on 4 vCPUs (AMD EPYC, Intel Xeon).", "r²SCAN relaxation, 128 runs (169 atoms): 196 to 2,552 s each on 16 vCPUs (AMD EPYC, Intel Xeon).", "HSE06 single point, 4 runs (169 atoms): 433 to 587 s each on 16 vCPUs (AMD EPYC)."]}